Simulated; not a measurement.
{"formula": "CdF2", "space_group": "Fm-3m", "property": "a first look at the phonon spectrum and its stability", "method": {"name": "harmonic phonons in a learned potential, starting from the crystal as relaxed in r²SCAN", "program": "the learned potential PET-MAD", "settings": {"potential": "PET-MAD"}, "run_in": "PET-MAD", "by_quantity": ["standard entropy: PET-MAD, harmonic, on a structure that the potential relaxed and DFT didn't, at 298 K", "heat capacity: PET-MAD, harmonic, at constant volume, on a structure that the potential relaxed and DFT didn't, at 298 K", "highest phonon at Γ without LO–TO splitting: PET-MAD, harmonic, on a structure that the potential relaxed and DFT didn't"], "in_general": "The potential, and not DFT, relaxes the crystal. Force constants come from moving each atom in a supercell. A potential has no electric fields or spins, so the LO–TO splitting is missing. In PET-MAD, 14 of 217 non-magnetic crystals known at room temperature have imaginary modes, and nine in ten of the stable ones' entropies lie within 8% of measured ones (CRC Handbook; Robie and Hemingway, 1995). The potential gives the forces, and no DFT is run. Our own scripts relax the crystal, and find the force constants and frequencies at the calculated wavevectors. phonopy interpolates, and the scripts sum over its modes."}, "notes": ["Harmonic phonons in the learned potential PET-MAD, which learned r²SCAN, from moving each atom in a supercell at least 15 Å across. The potential itself relaxed the crystal, to 13.00 Å³ per atom, and every value here is for that structure, which DFT didn't relax. The potential has no electric fields, so a polar insulator's LO–TO splitting is missing, and the top of its spectrum may be too low.", "Dispersion: every mode's frequency in cm⁻¹ along three lines from Γ, in the reciprocal axes of the conventional cell, up to the wave that doubles the primitive cell. A point with * is interpolated."], "values": {"has_no_imaginary_phonon_by_a_learned_potential": true, "lowest_optical_phonon_at_Γ_(negative_if_imaginary)_by_a_learned_potential_in_cm⁻¹": 229, "highest_phonon_at_Γ_without_the_LO_shift_by_a_learned_potential_in_cm⁻¹": 310, "lowest_phonon_among_the_waves_that_double_the_cell_(negative_if_imaginary)_by_a_learned_potential_in_cm⁻¹": 91, "most_imaginary_phonon_(negative_or_0_if_there_is_none)_by_a_learned_potential_in_cm⁻¹": 0, "top_of_the_phonon_spectrum_by_a_learned_potential_in_cm⁻¹": 412, "mean_phonon_frequency_by_a_learned_potential_in_cm⁻¹": 228, "ratio_of_the_lowest_phonon_gap's_upper_edge_to_its_lower_(1_if_there_is_no_gap)_by_a_learned_potential": 1, "zero-point_energy_by_a_learned_potential_in_meV_per_atom": 42.5, "vibrational_entropy_at_298_K_by_a_learned_potential_in_J/(K·mol_of_atoms)": 27.0, "harmonic_heat_capacity_at_298_K_by_a_learned_potential_in_J/(K·mol_of_atoms)": 22.2}, "structure": {"cell": {"a": 5.388}, "sites": [["Cd", "4a", 0, 0, 0], ["F", "8c", 0.25, 0.25, 0.25]], "relaxed_in": "r²SCAN", "starting_structure": "a measured one from the Crystallography Open Database"}, "notes_on_the_results": {"notes": ["Stability: no mode is imaginary at the wavevectors that were calculated, and the interpolation finds none between them, though it can miss a weak instability to a uniform strain.", "At Γ the optical modes are at 229 (×3) and 310 (×3) cm⁻¹. The whole spectrum's top is 412 cm⁻¹.", "On the zone's boundary, where a wave doubles the cell, the lowest mode at each point is 91 cm⁻¹ at L and 112 cm⁻¹ at X. The softest has 92% of its kinetic energy on Cd, and moves the atoms mostly across the wavevector. Cd moves furthest.", "The spectrum has no gap wider than 6 cm⁻¹.", "The mean frequency is 228 cm⁻¹. By element it is 136 for Cd and 275 for F. At 298 K the root-mean-square displacement along one axis is 0.082 Å for Cd and 0.101 Å for F.", "The zero-point energy is 42.5 meV per atom, and the vibrational free energy, with it, is 3 meV per atom at 298 K, −110 at 600 K and −318 at 1000 K. At 298 K the entropy is 27.0 and the heat capacity at constant volume 22.2 J/(K·mol of atoms), which is 89% of 3R. These leave out anharmonicity, thermal expansion and any part of the electrons or spins.", "Along (ζ, 0, 0), ζ = 0: 0 (×3), 229 (×3), 310 (×3); ζ = 1/4*: 30 (×2), 81, 228 (×2), 292, 319, 321 (×2); ζ = 1/2: 62 (×2), 150, 200 (×2), 240, 339 (×2), 401; ζ = 3/4*: 95 (×2), 165 (×2), 165, 191, 354 (×2), 412; ζ = 1: 112 (×3), 156 (×2), 200, 360 (×2), 411.", "Along (ζ, ζ, 0), ζ = 0: as above; ζ = 1/4*: 48, 58, 103, 226, 248, 294, 310, 320, 362; ζ = 1/2: 93, 104, 159, 179, 252, 279, 301, 337, 383; ζ = 3/4*: 111, 121, 139, 175, 198, 212, 344, 351, 400; ζ = 1: 112 (×3), 156 (×2), 200, 360 (×2), 411.", "Along (ζ, ζ, ζ), ζ = 0: as above; ζ = 1/8*: 35 (×2), 64, 233 (×2), 292, 309 (×2), 322; ζ = 1/4: 65 (×2), 121, 242 (×2), 305 (×2), 311, 383; ζ = 3/8*: 85 (×2), 163, 253 (×2), 296 (×2), 308, 380; ζ = 1/2: 91 (×2), 180, 263 (×2), 289 (×2), 307, 356."]}, "run_times": {"this_calculation": ["The learned potential PET-MAD, relaxation, and finite-displacement phonons in a supercell (192 atoms, 18 displacements): 31 s on 4 vCPUs (AMD EPYC).", "phonopy, phonon spectrum and thermal properties from given force constants (3 atoms): 1 s on 4 vCPUs (Intel Xeon).", "phonopy, phonon dispersion from given force constants (3 atoms): 1 s on 4 vCPUs (Intel Xeon).", "Together these used 2.2 vCPU-minutes."]}}